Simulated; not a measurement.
{"formula": "K3Tm(PO4)2", "space_group": "P2_1/m", "property": "band gap", "method": {"name": "HSE06, without phonons or spin–orbit coupling", "program": "our DFT code"}, "notes": ["Real 4f levels can lie within the gap, and absorb light below it.", "Coordinates of k are in the reciprocal axes of the conventional cell.", "The remaining notes are on the crystal's structure and ground state.", "Tm is calculated as trivalent, with its 4f electrons held in the core, so their moment and levels are left out. Its PAW file is pslibrary's, regenerated with an added f projector that was set by agreement with VASP.", "Tm's empty 4f level may really lie below the conduction band, and narrow the gap."], "values": {"band_gap_eV": 7.09, "gap_type": "indirect", "valence_top_at": "zone-boundary point k = (0.5, 0, 0)", "conduction_bottom_at": "Γ", "least_direct_gap_eV": 7.15, "least_direct_gap_at": "Γ"}, "structure": {"cell": {"a": 7.355, "b": 5.594, "c": 9.275, "beta": 90.83}, "sites": [["K", "2e", 0.0033, 0.25, 0.1913], ["K", "2e", 0.2964, 0.25, 0.9199], ["K", "2e", 0.865, 0.25, 0.5869], ["Tm", "2e", 0.5073, 0.25, 0.2877], ["P", "2e", 0.3177, 0.25, 0.5725], ["P", "2e", 0.726, 0.25, 0.9083], ["O", "2e", 0.2152, 0.25, 0.4257], ["O", "2e", 0.52, 0.25, 0.535], ["O", "2e", 0.6674, 0.25, 0.0677], ["O", "2e", 0.9327, 0.25, 0.8964], ["O", "4f", 0.2685, 0.0252, 0.6613], ["O", "4f", 0.3522, 0.525, 0.168]], "relaxed_in": "r²SCAN", "starting_structure": "a calculated one from the Materials Project"}, "ground_state": {"method": "r²SCAN", "program": "our DFT code", "energy_above_hull_meV_per_atom": 0, "band_gap_eV": 6.05, "magnetic_order_without_4f_moments": "none"}, "notes_on_the_results": {"on_the_method": {"known_error": "In our tests on 19 crystals other than halides to which it gave over 6 eV, HSE06 missed the measured gap, mostly an edge of absorption, by 0.65 eV on average, and was usually too narrow."}}, "run_times": {"this_property": ["Our DFT code, HSE06 single point with band energies (28 atoms, 18 k-points, bands at 6 k-points): 2.5 min on 16 vCPUs (AMD EPYC)."]}}